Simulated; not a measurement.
{"material": "amorphous SiO₂/largely crystalline HfO₂ with an oxide layer of 75% Al and 25% V", "family": "dipole layers between amorphous silica and largely crystalline hafnia", "design": {"dopant": "V", "codopant": "Al", "share": 75}, "added_cations_1e14_per_cm2": {"Al": 5.44, "V": 1.81}, "method": "Learned potentials made this structure. NEP89 quenched the two films, and PET-MAD relaxed them, and then, with every mass set to 25 u, melted the middle of the stack at 5000 K, held it at 3200 K for 4.5 ps, cooled it to 1400 K in 9 ps and then to 100 K, and relaxed it. r²SCAN at 500 eV (PAW, Γ point, dipole correction) then relaxed it for up to 12 steps, towards 0.12 eV/Å. Atoms tagged 0 stayed where the potentials put them, and those tagged 2 moved as one body. The undoped stacks' and crystalline oxides' values were calculated beforehand in the DFT code, with the same PAW files. A threshold shift is the vacuum step of a blank, which is the same stack with a layer of HfO₂, less this stack's.", "check_against_measurements": "This method missed its check: for six elements, differences between mean shifts were 0.32 V off, where 0.25 was allowed and predicting no change gives 0.44. That supports a large change's direction, and not its size. The other quantities are unchecked. Measured with Al alone, in other stacks: +40 mV for each 10¹⁴/cm² (Suarez-Segovia et al., IEEE Electron Device Letters), and +0.12 V for 0.56 nm of its oxide (Zheng et al., IEEE Transactions on Electron Devices, 2022). No measured shift was compared for V.", "limits": "There is no silicon channel, gate metal or fixed charge, and the layer was put at the interface by hand. The potentials have no explicit long-range electrostatics. PET-MAD's energies favour large dipoles more than r²SCAN's do, so it probably exaggerates differences between layers. The slab's free faces can set its gap. The melt's height is fixed by an assumed volume for each oxide, which the added thickness mostly repeats.", "note": "This is one small glass. Its step scatters from glass to glass by 0.6 to 1.2 V, depending on the layer, so only the mean of many is a prediction. A state's shares are as the DFT code divides it among the atoms, and another division would give other shares.", "zero_of_the_shifts": "The blank only adds HfO₂ to HfO₂, which should shift nothing, yet its vacuum step lies 0.26 ± 0.05 V from that of the stack with no layer, for an unknown cause. So the zero of these shifts is unsure by about that much, and those from the blank were mostly more negative than the measured ones.", "threshold_shift_of_all_cells_V": {"mean": 0.284, "standard_error": 0.077, "cells": 127, "mean_from_the_stack_with_no_layer": 0.555}, "r2SCAN": {"vacuum_step_hafnia_less_silica_eV": -2.402, "slab_gap_eV": 1.902, "highest_filled_state_shares": {"O": 0.95, "Si": 0.02, "Hf": 0.01, "Al": 0.01, "V": 0.0}, "lowest_empty_state_shares": {"O": 0.25, "Si": 0.0, "Hf": 0.02, "Al": 0.0, "V": 0.72}, "threshold_shift_V": 0.901, "largest_force_left_eV_per_angstrom": 0.115, "dopants": {"Al": {"effective_coordination_number": 4.23, "oxygen_bond_angstrom": 1.813, "share_of_its_oxygens_on_Si": 0.45, "share_of_its_oxygens_on_Hf": 0.55}, "V": {"effective_coordination_number": 4.03, "oxygen_bond_angstrom": 1.754, "share_of_its_oxygens_on_Si": 0.11, "share_of_its_oxygens_on_Hf": 0.67}}, "Si_O_Si_bridges": 41, "oxygens_on_one_Si": 14, "O_O_bonds": 0}, "structure_from_the_learned_potentials": {"cell_angstrom": [10.5, 10.5, 29.0], "elements": "O Si O O O O Si O O O Si O O O Si O O Si O Si O Si O O O Si O Si Si O Si Si O O O O Si O O O O O Si O O O O O Si Si Si Si O O O O O O O O Si O O Si Si Si O O Si O Si O O Hf O Hf Hf Hf Hf O Hf O Hf Hf O O Hf O Hf O Hf O Hf O O Hf O O O Hf O Hf O O O O O O O O O O Hf O O O O O O O O O O O Hf Hf Hf O Hf O O Hf O O O O Hf O Hf O Hf O O O O O O Al O O Al O O Al V O Al O O Al Al V O O O O", "tags": "0101000010011010010001010111010000100011110111101101010110111110100100111122112212211212121122221111122122211221212221111222122111121211122221211111111111111111111111", "positions_angstrom": [[2.121, 7.28, 5.234], [6.498, 8.459, 9.986], [10.264, 1.556, 7.97], [5.7, 3.597, 13.285], [2.691, 8.242, 7.724], [8.355, 8.876, 6.789], [4.831, 10.38, 6.118], [0.05, 10.174, 6.009], [8.262, 3.027, 11.639], [6.27, 8.581, 8.357], [0.687, 0.964, 6.746], [2.983, 8.526, 11.436], [1.456, 2.667, 9.89], [10.127, 7.461, 5.606], [2.379, 7.08, 11.046], [0.096, 8.623, 8.021], [5.405, 4.219, 6.384], [4.936, 5.831, 10.126], [1.073, 3.748, 7.574], [0.381, 2.865, 8.729], [3.674, 9.359, 5.54], [9.094, 4.056, 10.752], [3.021, 3.514, 5.711], [7.859, 7.949, 10.749], [0.8, 4.905, 5.251], [5.083, 3.276, 11.823], [4.188, 3.632, 16.165], [5.664, 4.063, 16.427], [0.868, 6.426, 5.818], [3.357, 5.98, 10.394], [1.425, 3.586, 5.999], [3.498, 0.993, 8.341], [4.831, 1.484, 5.644], [4.603, 10.494, 7.711], [6.291, 9.959, 10.521], [6.742, 6.724, 6.627], [9.913, 8.779, 6.559], [4.023, 2.496, 7.943], [3.32, 0.92, 9.93], [1.238, 7.67, 15.086], [1.743, 1.198, 12.03], [8.304, 5.441, 10.513], [6.857, 8.356, 6.871], [3.0, 5.741, 15.109], [3.841, 7.712, 13.663], [9.554, 3.552, 9.312], [5.5, 4.558, 10.921], [1.055, 6.288, 7.437], [2.949, 7.321, 14.961], [8.187, 6.62, 11.631], [1.317, 7.613, 8.327], [0.244, 5.69, 12.51], [0.813, 2.128, 5.596], [1.696, 6.338, 12.329], [2.126, 0.716, 7.488], [5.621, 1.833, 11.316], [3.462, 3.09, 11.63], [6.137, 9.443, 5.875], [7.32, 0.599, 12.816], [1.27, 7.342, 9.899], [3.587, 9.101, 12.846], [10.474, 4.402, 11.597], [3.378, 8.295, 16.168], [5.452, 5.758, 6.998], [6.046, 0.36, 11.849], [3.242, 7.932, 6.206], [4.287, 6.706, 6.391], [5.482, 7.304, 10.518], [4.372, 2.923, 6.4], [5.309, 5.519, 8.604], [2.52, 1.986, 10.894], [7.326, 6.033, 12.868], [9.839, 1.777, 18.897], [5.872, 8.607, 19.477], [2.492, 3.443, 21.744], [4.242, 4.857, 22.23], [7.842, 6.028, 17.348], [9.179, 3.552, 19.527], [4.242, 10.104, 22.244], [5.996, 5.969, 21.95], [2.37, 8.584, 19.594], [9.491, 3.439, 21.748], [0.742, 4.854, 22.23], [0.666, 1.152, 17.496], [2.608, 5.034, 18.125], [2.492, 0.717, 21.948], [9.784, 8.439, 19.648], [4.241, 8.73, 23.716], [1.357, 0.968, 13.927], [7.738, 3.481, 23.703], [2.336, 4.177, 16.099], [5.919, 10.344, 15.319], [9.493, 2.188, 23.332], [2.491, 8.691, 21.76], [4.238, 3.485, 23.701], [0.743, 10.102, 22.244], [5.98, 4.706, 17.895], [7.852, 9.511, 20.116], [0.637, 4.356, 19.839], [0.873, 6.015, 18.446], [10.056, 2.413, 16.151], [7.744, 4.855, 22.234], [0.741, 6.289, 23.761], [9.993, 1.703, 13.54], [4.242, 1.046, 23.76], [5.989, 3.444, 21.746], [5.989, 8.692, 21.76], [9.379, 6.556, 18.664], [2.173, 1.486, 19.536], [0.742, 1.044, 23.762], [0.745, 3.483, 23.701], [0.96, 7.179, 20.149], [2.492, 7.436, 23.34], [6.843, 7.393, 18.36], [7.747, 6.288, 23.764], [9.492, 0.712, 21.953], [5.994, 0.717, 21.95], [7.942, 0.976, 16.797], [9.686, 9.79, 18.163], [0.744, 9.762, 20.202], [7.441, 2.233, 19.556], [9.493, 5.967, 21.946], [9.49, 8.688, 21.759], [4.242, 6.29, 23.76], [5.962, 3.689, 19.655], [7.74, 10.102, 22.246], [5.992, 2.192, 23.331], [6.446, 2.631, 16.287], [2.644, 3.547, 19.486], [1.001, 10.497, 15.836], [8.564, 4.028, 17.591], [2.493, 2.193, 23.33], [4.236, 4.636, 20.187], [2.491, 5.969, 21.945], [1.249, 7.934, 17.862], [1.578, 2.896, 14.63], [8.16, 0.484, 18.712], [7.742, 1.043, 23.766], [9.494, 7.435, 23.34], [0.742, 8.73, 23.716], [5.994, 7.438, 23.341], [4.139, 7.7, 19.463], [7.737, 8.729, 23.717], [7.664, 4.765, 20.133], [4.156, 10.182, 19.966], [2.522, 9.894, 13.754], [4.449, 2.366, 19.135], [6.953, 4.666, 13.861], [8.306, 3.342, 14.434], [2.319, 10.119, 17.989], [8.334, 1.97, 12.989], [8.852, 6.765, 15.864], [9.678, 6.878, 12.281], [10.253, 3.242, 14.532], [3.56, 0.828, 18.766], [4.294, 0.92, 17.083], [10.464, 6.432, 15.343], [1.921, 2.68, 17.524], [0.017, 5.108, 14.06], [8.289, 2.69, 16.312], [1.807, 8.997, 16.485], [5.98, 0.704, 16.614], [6.266, 10.18, 18.168], [6.532, 5.135, 15.546], [4.85, 10.072, 12.623], [0.58, 5.309, 16.559]]}, "structure_after_r2SCAN": {"cell_angstrom": [10.5, 10.5, 29.0], "elements": "O Si O O O O Si O O O Si O O O Si O O Si O Si O Si O O O Si O Si Si O Si Si O O O O Si O O O O O Si O O O O O Si Si Si Si O O O O O O O O Si O O Si Si Si O O Si O Si O O Hf O Hf Hf Hf Hf O Hf O Hf Hf O O Hf O Hf O Hf O Hf O O Hf O O O Hf O Hf O O O O O O O O O O Hf O O O O O O O O O O O Hf Hf Hf O Hf O O Hf O O O O Hf O Hf O Hf O O O O O O Al O O Al O O Al V O Al O O Al Al V O O O O", "tags": "0101000010011010010001010111010000100011110111101101010110111110100100111122112212211212121122221111122122211221212221111222122111121211122221211111111111111111111111", "positions_angstrom": [[2.121, 7.28, 5.234], [6.481, 8.477, 9.983], [10.264, 1.556, 7.97], [5.645, 3.628, 13.287], [2.691, 8.242, 7.724], [8.355, 8.876, 6.789], [4.831, 10.38, 6.118], [0.05, 10.174, 6.009], [8.223, 3.081, 11.642], [6.27, 8.581, 8.357], [0.687, 0.964, 6.746], [2.954, 8.535, 11.481], [1.45, 2.692, 9.891], [10.127, 7.461, 5.606], [2.365, 7.087, 11.066], [0.096, 8.623, 8.021], [5.405, 4.219, 6.384], [4.934, 5.842, 10.12], [1.073, 3.748, 7.574], [0.381, 2.865, 8.729], [3.674, 9.359, 5.54], [9.084, 4.088, 10.754], [3.021, 3.514, 5.711], [7.845, 7.99, 10.758], [0.8, 4.905, 5.251], [5.063, 3.301, 11.811], [3.994, 3.725, 16.171], [5.47, 4.162, 16.422], [0.868, 6.426, 5.818], [3.363, 5.994, 10.436], [1.425, 3.586, 5.999], [3.498, 0.993, 8.341], [4.831, 1.484, 5.644], [4.603, 10.494, 7.711], [6.242, 9.963, 10.546], [6.742, 6.724, 6.627], [9.913, 8.779, 6.559], [4.023, 2.496, 7.943], [3.3, 0.929, 9.94], [1.061, 7.758, 15.11], [1.703, 1.298, 12.062], [8.312, 5.483, 10.515], [6.857, 8.356, 6.871], [2.808, 5.847, 15.217], [3.737, 7.79, 13.762], [9.555, 3.555, 9.33], [5.511, 4.575, 10.921], [1.055, 6.288, 7.437], [2.786, 7.424, 15.025], [8.167, 6.659, 11.632], [1.317, 7.613, 8.327], [0.209, 5.729, 12.53], [0.813, 2.128, 5.596], [1.669, 6.361, 12.358], [2.126, 0.716, 7.488], [5.605, 1.856, 11.316], [3.451, 3.121, 11.614], [6.137, 9.443, 5.875], [7.254, 0.624, 12.837], [1.276, 7.343, 9.904], [3.513, 9.152, 12.889], [10.446, 4.436, 11.625], [3.172, 8.42, 16.227], [5.452, 5.758, 6.998], [5.988, 0.376, 11.859], [3.242, 7.932, 6.206], [4.287, 6.706, 6.391], [5.488, 7.308, 10.521], [4.372, 2.923, 6.4], [5.309, 5.519, 8.604], [2.506, 2.014, 10.887], [7.297, 6.073, 12.867], [9.598, 1.878, 18.91], [5.622, 8.713, 19.486], [2.209, 3.523, 21.788], [3.959, 4.937, 22.274], [7.619, 6.13, 17.356], [8.917, 3.636, 19.566], [3.958, 10.184, 22.287], [5.713, 6.049, 21.993], [2.1, 8.702, 19.63], [9.208, 3.519, 21.792], [0.458, 4.934, 22.274], [0.411, 1.236, 17.49], [2.357, 5.093, 18.181], [2.208, 0.797, 21.991], [9.499, 8.52, 19.685], [3.958, 8.81, 23.759], [1.244, 1.032, 13.921], [7.455, 3.562, 23.746], [2.138, 4.256, 16.157], [5.71, 10.479, 15.333], [9.21, 2.268, 23.376], [2.208, 8.771, 21.804], [3.955, 3.565, 23.744], [0.46, 10.183, 22.287], [5.769, 4.796, 17.901], [7.58, 9.614, 20.161], [0.373, 4.452, 19.884], [0.628, 6.105, 18.474], [9.872, 2.523, 16.181], [7.461, 4.935, 22.277], [0.458, 6.369, 23.804], [9.877, 1.769, 13.558], [3.959, 1.126, 23.804], [5.706, 3.525, 21.79], [5.706, 8.772, 21.804], [9.131, 6.641, 18.695], [1.948, 1.575, 19.646], [0.459, 1.125, 23.805], [0.462, 3.563, 23.744], [0.696, 7.284, 20.17], [2.209, 7.516, 23.383], [6.612, 7.496, 18.399], [7.464, 6.369, 23.807], [9.208, 0.792, 21.996], [5.711, 0.797, 21.993], [7.735, 1.09, 16.836], [9.419, 9.867, 18.2], [0.46, 9.857, 20.238], [7.189, 2.332, 19.605], [9.21, 6.047, 21.989], [9.207, 8.768, 21.802], [3.959, 6.37, 23.803], [5.697, 3.796, 19.681], [7.457, 10.182, 22.289], [5.709, 2.273, 23.374], [6.256, 2.734, 16.288], [2.388, 3.626, 19.543], [0.789, 10.574, 15.841], [8.354, 4.128, 17.624], [2.21, 2.273, 23.373], [3.976, 4.726, 20.233], [2.208, 6.049, 21.988], [1.035, 8.021, 17.888], [1.44, 2.944, 14.681], [7.908, 0.586, 18.746], [7.459, 1.124, 23.809], [9.21, 7.515, 23.383], [0.459, 8.81, 23.759], [5.711, 7.518, 23.385], [3.879, 7.83, 19.518], [7.454, 8.809, 23.76], [7.398, 4.859, 20.173], [3.91, 10.312, 19.992], [2.431, 9.966, 13.767], [4.2, 2.479, 19.14], [6.865, 4.731, 13.865], [8.181, 3.417, 14.447], [2.057, 10.236, 18.022], [8.227, 2.024, 12.987], [8.68, 6.823, 15.889], [9.652, 6.921, 12.294], [10.119, 3.306, 14.544], [3.291, 0.938, 18.788], [4.074, 1.008, 17.112], [10.288, 6.506, 15.348], [1.75, 2.699, 17.574], [-0.08, 5.164, 14.083], [8.101, 2.798, 16.323], [1.581, 9.084, 16.504], [5.758, 0.831, 16.634], [6.04, 10.281, 18.181], [6.368, 5.21, 15.539], [4.78, 10.113, 12.645], [0.373, 5.393, 16.589]]}, "run_times": ["melt and quench of 2 cells with the learned potential PET-MAD, 64 runs (166 atoms): 2,394 to 5,449 s each on 4 vCPUs (AMD EPYC, Intel Xeon).", "r²SCAN relaxation, 128 runs (166 atoms): 111 to 646 s each on 16 vCPUs (AMD EPYC, Intel Xeon).", "HSE06 single point, 4 runs (166 atoms): 408 to 1,117 s each on 16 vCPUs (AMD EPYC, Intel Xeon)."]}